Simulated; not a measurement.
{"formula": "Rb2TeBr6", "space_group": "I4/m", "property": "effective masses", "method": {"name": "r²SCAN+rVV10 without spin–orbit coupling or phonons, as the bare bands' conductivity masses, averaged over each edge's carriers at 300 K", "program": "The DFT code and BoltzTraP2 26.3.1", "known_error": "In our tests against HSE06 with spin–orbit coupling, r²SCAN's mean masses were 8% off for the electrons of 12 semiconductors and 13% off for the holes of nine, which were mostly too light."}, "notes": ["A carrier's mass is the harmonic mean over directions.", "The distance to the next band is the least at one k-point, among the states within 0.1 eV of the edge.", "Spin–orbit coupling on its heavy atoms can change the masses markedly.", "Coordinates of k are in the reciprocal axes of the conventional cell.", "The remaining notes are on the crystal's structure and ground state.", "The gap of a halide in r²SCAN+rVV10 is typically 25 to 35% too narrow, by our tests."], "values": {"electron_mass_mₑ": 0.48, "electron_masses_by_direction_mₑ": {"in the ab plane": 0.49, "along c": 0.46}, "electron_density_of_states_mass_mₑ": 1.2, "effective_density_of_conduction_states_at_300_K_per_cm3": 3.3e+19, "conduction_bottom_at": "zone-boundary point k = (0.5, 0, 0.5)", "distance_to_the_next_conduction_band_eV": 0.94, "hole_mass_mₑ": 1.7, "hole_masses_by_direction_mₑ": {"in the ab plane": 1.3, "along c": 4.2}, "hole_density_of_states_mass_mₑ": 4.8, "effective_density_of_valence_states_at_300_K_per_cm3": 2.6e+20, "valence_top_at": "zone-boundary point k = (0.5, 0.5, 0.5)", "distance_to_the_next_valence_band_eV": 0.52}, "structure": {"cell": {"a": 7.484, "c": 10.95}, "sites": [["Rb", "4d", 0, 0.5, 0.25], ["Te", "2a", 0, 0, 0], ["Br", "4e", 0, 0, 0.248], ["Br", "8h", 0.2205, 0.287, 0]], "relaxed_in": "r²SCAN+rVV10", "starting_structure": "a calculated one from the Materials Project"}, "ground_state": {"method": "r²SCAN+rVV10", "program": "dft", "energy_above_hull_meV_per_atom": 0, "magnetic_order": "none"}, "run_times": {"this_property": ["r²SCAN+rVV10 single point with band energies (9 atoms, 3×3×3 k-mesh, bands at 34 k-points): 8 s on 4 vCPUs (AMD EPYC).", "r²SCAN+rVV10 single point with band energies, 5 runs (9 atoms, 3×3×3 k-mesh): from 8 s (bands at 57 k-points) to 16 s (bands at 320 k-points) on 16 vCPUs (AMD EPYC), summing to 60 s.", "BoltzTraP2, band interpolation and Boltzmann transport (9 atoms, 2 bands, 550 irreducible k-points): 17 s on 4 vCPUs (Intel Xeon).", "Together these used 18 vCPU-minutes."]}}